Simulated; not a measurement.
{"formula": "LaNb3O9", "space_group": "C2", "property": "infrared spectrum", "method": {"name": "r²SCAN, from the harmonic vibrations at Γ and the Born charges", "program": "dft", "known_error": "In our tests of r²SCAN on 200 measured infrared and Raman lines of 41 crystals, half of the frequencies were within 1.6% and nine in ten within 7%, soft ones worst, but no intensity was compared with a measurement."}, "notes": ["By symmetry, the optical modes are 37A + 38B, seen in both Raman and infrared spectra.", "Only a few kinds of bond are examined in naming a mode's motion, so it may also stretch others.", "The lines are at their harmonic, transverse frequencies. Stability away from Γ wasn't calculated. Intensities are areas, averaged over directions and for a mole of the formula as it's written. A relative one has the largest as 100. Brackets give the direction of the field that is absorbed. Only the main shares of the kinetic energy are given.", "The remaining notes are on the crystal's structure and ground state.", "The gap in r²SCAN is typically 20 to 30% too narrow, by our tests."], "caution": "Some of these results are doubtful; see the notes after them.", "structure": {"cell": {"a": 16.776, "b": 5.578, "c": 9.688, "beta": 125.5}, "sites": [["La", "4c", 0.1691, 0, 0.3373], ["Nb", "4c", 0.0755, 0.501, 0.4109], ["Nb", "4c", 0.0844, 1.0042, 0.9174], ["Nb", "4c", 0.2479, 1.0007, 0.762], ["O", "2a", 0, 0.9838, 0], ["O", "2b", 0, 0.4761, 0.5], ["O", "4c", 0.0092, 0.2203, 0.2527], ["O", "4c", 0.009, 0.7403, 0.249], ["O", "4c", 0.164, 0.7403, 0.0972], ["O", "4c", 0.1659, 0.2214, 0.0984], ["O", "4c", 0.1662, 0.978, 0.8364], ["O", "4c", 0.1734, 0.2219, 0.5761], ["O", "4c", 0.1736, 0.7238, 0.5767], ["O", "4c", 0.1751, 0.4663, 0.3512]], "relaxed_in": "r²SCAN", "starting_structure": "a calculated one from the Alexandria database"}, "values": {"infrared_active_lines": 75, "strongest_line_cm-1": 57, "its_intensity_km_per_mol": 3305, "total_intensity_km_per_mol": 31855, "highest_polar_longitudinal_frequency_cm-1": 967, "lines": [{"frequency_cm-1": 57, "symmetry": "B (⊥ b)", "relative_intensity": 100, "raman_active": true, "kinetic_energy": "Nb 57%, O 37%"}, {"frequency_cm-1": 61, "symmetry": "B (⊥ b)", "relative_intensity": 3, "raman_active": true, "kinetic_energy": "O 76%, La 21%"}, {"frequency_cm-1": 79, "symmetry": "B (⊥ b)", "relative_intensity": 11, "raman_active": true, "kinetic_energy": "Nb 39%, O 36%, La 25%"}, {"frequency_cm-1": 89, "symmetry": "A (∥ b)", "relative_intensity": 0, "raman_active": true, "kinetic_energy": "Nb 36%, O 33%, La 30%"}, {"frequency_cm-1": 93, "symmetry": "A (∥ b)", "relative_intensity": 0, "raman_active": true, "kinetic_energy": "Nb 53%, O 41%"}, {"frequency_cm-1": 96, "symmetry": "B (⊥ b)", "relative_intensity": 53, "raman_active": true, "kinetic_energy": "O 37%, Nb 32%, La 31%"}, {"frequency_cm-1": 100, "symmetry": "A (∥ b)", "relative_intensity": 0, "raman_active": true, "kinetic_energy": "La 63%, O 21%, Nb 16%"}, {"frequency_cm-1": 103, "symmetry": "A (∥ b)", "relative_intensity": 0, "raman_active": true, "kinetic_energy": "La 73%, Nb 17%"}, {"frequency_cm-1": 107, "symmetry": "A (∥ b)", "relative_intensity": 9, "raman_active": true, "kinetic_energy": "La 64%, O 20%, Nb 16%"}, {"frequency_cm-1": 109, "symmetry": "B (⊥ b)", "relative_intensity": 18, "raman_active": true, "kinetic_energy": "La 51%, O 36%"}, {"frequency_cm-1": 120, "symmetry": "B (⊥ b)", "relative_intensity": 6, "raman_active": true, "kinetic_energy": "O 71%, Nb 25%"}, {"frequency_cm-1": 130, "symmetry": "B (⊥ b)", "relative_intensity": 4, "raman_active": true, "kinetic_energy": "O 71%, La 15%"}, {"frequency_cm-1": 135, "symmetry": "A (∥ b)", "relative_intensity": 0, "raman_active": true, "kinetic_energy": "O 87%"}, {"frequency_cm-1": 140, "symmetry": "A (∥ b)", "relative_intensity": 0, "raman_active": true, "kinetic_energy": "O 87%"}, {"frequency_cm-1": 147, "symmetry": "B (⊥ b)", "relative_intensity": 8, "raman_active": true, "kinetic_energy": "O 52%, La 34%"}, {"frequency_cm-1": 149, "symmetry": "B (⊥ b)", "relative_intensity": 4, "raman_active": true, "kinetic_energy": "O 78%, La 17%"}, {"frequency_cm-1": 154, "symmetry": "A (∥ b)", "relative_intensity": 0, "raman_active": true, "kinetic_energy": "O 92%"}, {"frequency_cm-1": 161, "symmetry": "B (⊥ b)", "relative_intensity": 20, "raman_active": true, "kinetic_energy": "O 75%"}, {"frequency_cm-1": 164, "symmetry": "A (∥ b)", "relative_intensity": 10, "raman_active": true, "kinetic_energy": "O 65%, Nb 30%"}, {"frequency_cm-1": 173, "symmetry": "B (⊥ b)", "relative_intensity": 64, "raman_active": true, "kinetic_energy": "Nb 48%, O 47%"}, {"frequency_cm-1": 174, "symmetry": "B (⊥ b)", "relative_intensity": 19, "raman_active": true, "kinetic_energy": "O 77%"}, {"frequency_cm-1": 179, "symmetry": "A (∥ b)", "relative_intensity": 78, "raman_active": true, "kinetic_energy": "O 72%, Nb 28%"}, {"frequency_cm-1": 196, "symmetry": "B (⊥ b)", "relative_intensity": 67, "raman_active": true, "kinetic_energy": "Nb 50%, O 46%"}, {"frequency_cm-1": 198, "symmetry": "A (∥ b)", "relative_intensity": 25, "raman_active": true, "kinetic_energy": "O 75%, Nb 23%"}, {"frequency_cm-1": 207, "symmetry": "B (⊥ b)", "relative_intensity": 11, "raman_active": true, "kinetic_energy": "O 97%"}, {"frequency_cm-1": 208, "symmetry": "A (∥ b)", "relative_intensity": 0, "raman_active": true, "kinetic_energy": "O 83%, Nb 17%"}, {"frequency_cm-1": 218, "symmetry": "A (∥ b)", "relative_intensity": 11, "raman_active": true, "kinetic_energy": "O 55%, Nb 42%"}, {"frequency_cm-1": 228, "symmetry": "A (∥ b)", "relative_intensity": 9, "raman_active": true, "kinetic_energy": "O 89%"}, {"frequency_cm-1": 236, "symmetry": "B (⊥ b)", "relative_intensity": 16, "raman_active": true, "kinetic_energy": "O 76%, Nb 20%"}, {"frequency_cm-1": 244, "symmetry": "A (∥ b)", "relative_intensity": 3, "raman_active": true, "kinetic_energy": "O 92%"}, {"frequency_cm-1": 260, "symmetry": "A (∥ b)", "relative_intensity": 0, "raman_active": true, "kinetic_energy": "O 55%, Nb 42%"}, {"frequency_cm-1": 262, "symmetry": "B (⊥ b)", "relative_intensity": 3, "raman_active": true, "kinetic_energy": "Nb 52%, O 45%"}, {"frequency_cm-1": 265, "symmetry": "B (⊥ b)", "relative_intensity": 0, "raman_active": true, "kinetic_energy": "O 61%, Nb 38%"}, {"frequency_cm-1": 271, "symmetry": "B (⊥ b)", "relative_intensity": 0, "raman_active": true, "kinetic_energy": "O 56%, Nb 43%"}, {"frequency_cm-1": 275, "symmetry": "A (∥ b)", "relative_intensity": 12, "raman_active": true, "kinetic_energy": "Nb 55%, O 43%"}, {"frequency_cm-1": 294, "symmetry": "A (∥ b)", "relative_intensity": 1, "raman_active": true, "kinetic_energy": "Nb 65%, O 34%"}, {"frequency_cm-1": 294, "symmetry": "B (⊥ b)", "relative_intensity": 13, "raman_active": true, "kinetic_energy": "O 93%"}, {"frequency_cm-1": 295, "symmetry": "B (⊥ b)", "relative_intensity": 0, "raman_active": true, "kinetic_energy": "Nb 58%, O 41%"}, {"frequency_cm-1": 297, "symmetry": "A (∥ b)", "relative_intensity": 2, "raman_active": true, "kinetic_energy": "Nb 59%, O 40%"}, {"frequency_cm-1": 302, "symmetry": "A (∥ b)", "relative_intensity": 2, "raman_active": true, "kinetic_energy": "O 92%"}, {"frequency_cm-1": 309, "symmetry": "B (⊥ b)", "relative_intensity": 0, "raman_active": true, "kinetic_energy": "Nb 75%, O 25%"}, {"frequency_cm-1": 312, "symmetry": "A (∥ b)", "relative_intensity": 0, "raman_active": true, "kinetic_energy": "Nb 71%, O 28%"}, {"frequency_cm-1": 318, "symmetry": "B (⊥ b)", "relative_intensity": 0, "raman_active": true, "kinetic_energy": "O 57%, Nb 41%"}, {"frequency_cm-1": 327, "symmetry": "A (∥ b)", "relative_intensity": 1, "raman_active": true, "kinetic_energy": "O 54%, Nb 44%"}, {"frequency_cm-1": 334, "symmetry": "B (⊥ b)", "relative_intensity": 1, "raman_active": true, "kinetic_energy": "O 57%, Nb 42%"}, {"frequency_cm-1": 344, "symmetry": "A (∥ b)", "relative_intensity": 0, "raman_active": true, "kinetic_energy": "Nb 50%, O 49%"}, {"frequency_cm-1": 346, "symmetry": "B (⊥ b)", "relative_intensity": 0, "raman_active": true, "kinetic_energy": "O 68%, Nb 31%"}, {"frequency_cm-1": 348, "symmetry": "A (∥ b)", "relative_intensity": 0, "raman_active": true, "kinetic_energy": "O 78%, Nb 21%"}, {"frequency_cm-1": 390, "symmetry": "B (⊥ b)", "relative_intensity": 0, "raman_active": true, "kinetic_energy": "O 96%"}, {"frequency_cm-1": 390, "symmetry": "A (∥ b)", "relative_intensity": 0, "raman_active": true, "kinetic_energy": "O 85%"}, {"frequency_cm-1": 392, "symmetry": "A (∥ b)", "relative_intensity": 0, "raman_active": true, "kinetic_energy": "O 96%"}, {"frequency_cm-1": 408, "symmetry": "B (⊥ b)", "relative_intensity": 0, "raman_active": true, "kinetic_energy": "O 96%"}, {"frequency_cm-1": 412, "symmetry": "A (∥ b)", "relative_intensity": 0, "raman_active": true, "kinetic_energy": "O 95%"}, {"frequency_cm-1": 434, "symmetry": "B (⊥ b)", "relative_intensity": 0, "raman_active": true, "kinetic_energy": "O 93%"}, {"frequency_cm-1": 439, "symmetry": "A (∥ b)", "relative_intensity": 1, "raman_active": true, "kinetic_energy": "O 80%, Nb 19%"}, {"frequency_cm-1": 468, "symmetry": "A (∥ b)", "relative_intensity": 0, "raman_active": true, "kinetic_energy": "O 88%", "motion": "stretches Nb–O"}, {"frequency_cm-1": 469, "symmetry": "B (⊥ b)", "relative_intensity": 0, "raman_active": true, "kinetic_energy": "O 94%"}, {"frequency_cm-1": 481, "symmetry": "A (∥ b)", "relative_intensity": 1, "raman_active": true, "kinetic_energy": "O 72%, Nb 28%"}, {"frequency_cm-1": 524, "symmetry": "B (⊥ b)", "relative_intensity": 87, "raman_active": true, "kinetic_energy": "O 99%", "motion": "stretches Nb–O"}, {"frequency_cm-1": 530, "symmetry": "B (⊥ b)", "relative_intensity": 1, "raman_active": true, "kinetic_energy": "O 95%", "motion": "stretches Nb–O"}, {"frequency_cm-1": 558, "symmetry": "A (∥ b)", "relative_intensity": 0, "raman_active": true, "kinetic_energy": "O 99%", "motion": "stretches Nb–O"}, {"frequency_cm-1": 563, "symmetry": "B (⊥ b)", "relative_intensity": 100, "raman_active": true, "kinetic_energy": "O 99%", "motion": "stretches Nb–O"}, {"frequency_cm-1": 577, "symmetry": "B (⊥ b)", "relative_intensity": 8, "raman_active": true, "kinetic_energy": "O 97%", "motion": "stretches Nb–O"}, {"frequency_cm-1": 589, "symmetry": "A (∥ b)", "relative_intensity": 79, "raman_active": true, "kinetic_energy": "O 97%", "motion": "stretches Nb–O"}, {"frequency_cm-1": 595, "symmetry": "B (⊥ b)", "relative_intensity": 3, "raman_active": true, "kinetic_energy": "O 93%", "motion": "stretches Nb–O"}, {"frequency_cm-1": 612, "symmetry": "A (∥ b)", "relative_intensity": 40, "raman_active": true, "kinetic_energy": "O 93%", "motion": "stretches Nb–O"}, {"frequency_cm-1": 617, "symmetry": "B (⊥ b)", "relative_intensity": 0, "raman_active": true, "kinetic_energy": "O 94%", "motion": "stretches Nb–O"}, {"frequency_cm-1": 620, "symmetry": "A (∥ b)", "relative_intensity": 0, "raman_active": true, "kinetic_energy": "O 92%", "motion": "stretches Nb–O"}, {"frequency_cm-1": 642, "symmetry": "A (∥ b)", "relative_intensity": 0, "raman_active": true, "kinetic_energy": "O 89%", "motion": "stretches Nb–O"}, {"frequency_cm-1": 658, "symmetry": "B (⊥ b)", "relative_intensity": 7, "raman_active": true, "kinetic_energy": "O 88%", "motion": "stretches Nb–O"}, {"frequency_cm-1": 868, "symmetry": "B (⊥ b)", "relative_intensity": 36, "raman_active": true, "kinetic_energy": "O 99%", "motion": "stretches Nb–O"}, {"frequency_cm-1": 889, "symmetry": "A (∥ b)", "relative_intensity": 0, "raman_active": true, "kinetic_energy": "O 96%", "motion": "stretches Nb–O"}, {"frequency_cm-1": 902, "symmetry": "B (⊥ b)", "relative_intensity": 5, "raman_active": true, "kinetic_energy": "O 96%", "motion": "stretches Nb–O"}, {"frequency_cm-1": 945, "symmetry": "B (⊥ b)", "relative_intensity": 0, "raman_active": true, "kinetic_energy": "O 97%", "motion": "stretches Nb–O"}, {"frequency_cm-1": 945, "symmetry": "A (∥ b)", "relative_intensity": 0, "raman_active": true, "kinetic_energy": "O 97%", "motion": "stretches Nb–O"}]}, "ground_state": {"method": "r²SCAN", "program": "dft", "energy_above_hull_meV_per_atom": 25, "magnetic_order": "none"}, "notes_on_the_results": {"notes": ["The second strongest line, at 563 cm⁻¹, is 100% as strong as the strongest, so a small error could make them change places.", "The Born charges, as means over directions and each element's atoms, are 4.10 for La, 8.16 for Nb and −3.18 for O. A line's dipole needn't follow from the mean Born charges, since their principal values run from −7.92 to −0.96 for O.", "The remaining notes are on the crystal's structure and ground state.", "The crystal lies 25 meV per atom above another structure of this formula, one from Alexandria in space group P2_1/m."]}, "run_times": {"this_property": ["r²SCAN DFPT Γ-point phonons, permittivity and Born charges with their ground state (26 atoms, 45 k-points, further k-points of its own for the field's response): 3.4 min on 16 vCPUs (Intel Xeon)."]}}